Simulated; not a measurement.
{"material": "amorphous Ni₅₀Mo₃₂W₁₈", "nominal_atomic_percent": {"Mo": 32.0, "Ni": 50.0, "W": 18.0}, "how_its_cells_were_made": "The learned potential PET-MAD-S 1.6 cooled 6 melts of about 100 atoms (starting temperature 2000 to 2300 K) at 16 to 140 K/ps, with its pressure corrected to DFT's, to 45% of their starting temperature, and then to 300 K in a few ps. VASP, in r²SCAN at one k-point, without spin, then relaxed each glass's atoms and volume at 0 K. So fast a quench leaves more disorder than a real glass has, and the composition may really crystallise or unmix.", "cell": "Number 5 of 6. One cell's values scatter about the glass's.", "atoms_in_the_cell": {"Mo": 32, "Ni": 50, "W": 18}, "structure": {"method": "A learned potential's quench, relaxed in r²SCAN by VASP.", "cubic_cell_side_angstrom": 10.986, "positions_angstrom": {"Mo": [[9.49, 2.43, 2.83], [7.77, 5.75, 6.36], [8.46, 4.9, 1.79], [6.55, 8.09, 7.47], [9.05, 4.01, 4.73], [2.26, 5.58, 7.54], [2.51, 8.61, 9.78], [1.31, 0.43, 6.03], [10.26, 3.19, 0.07], [3.71, 0.22, 9.94], [2.29, 6.03, 10.11], [7.4, 0.59, 2.34], [4.13, 7.36, 8.23], [9.99, 0.5, 0.9], [2.74, 6.64, 5.04], [2.39, 4.64, 2.95], [8.65, 9.3, 1.22], [2.37, 0.08, 3.38], [9.35, 7.69, 10.26], [5.41, 2.71, 1.38], [5.4, 1.17, 3.9], [2.5, 6.84, 1.68], [5.14, 2.48, 9.75], [10.39, 0.1, 3.49], [6.7, 10.17, 6.08], [4.76, 4.24, 3.94], [0.65, 7.04, 3.6], [10.85, 9.93, 10.07], [0.98, 2.59, 4.29], [5.06, 5.84, 6.02], [4.22, 3.65, 7.23], [4.56, 0.32, 1.43]], "Ni": [[7.07, 3.19, 3.2], [8.06, 1.06, 7.41], [10.6, 5.63, 0.0], [0.53, 4.37, 9.19], [4.99, 9.2, 10.05], [1.93, 10.95, 0.62], [1.76, 10.59, 8.37], [2.77, 3.49, 9.31], [4.55, 5.12, 9.28], [5.51, 1.38, 6.66], [6.6, 7.73, 4.93], [2.28, 8.62, 6.75], [9.96, 2.78, 8.46], [9.79, 8.67, 3.46], [0.63, 7.72, 0.18], [7.46, 2.58, 9.1], [6.38, 3.48, 5.62], [10.61, 0.53, 7.96], [9.85, 7.07, 1.74], [6.18, 0.01, 8.57], [3.58, 9.08, 1.25], [9.33, 6.28, 4.06], [6.42, 4.39, 8.0], [6.94, 5.47, 4.05], [0.74, 9.17, 4.9], [0.44, 4.96, 4.97], [7.81, 9.77, 3.9], [6.77, 6.47, 9.21], [3.95, 4.61, 0.65], [0.31, 6.8, 8.8], [3.22, 1.49, 7.89], [2.91, 8.64, 3.64], [7.18, 8.74, 10.04], [6.51, 4.54, 10.56], [7.56, 7.52, 2.81], [7.4, 6.83, 0.57], [9.05, 0.96, 9.75], [0.28, 6.98, 6.22], [5.99, 5.16, 1.83], [8.35, 3.39, 6.98], [1.58, 4.13, 0.5], [3.09, 2.22, 0.38], [9.04, 7.12, 7.98], [4.49, 8.31, 5.7], [3.37, 2.34, 2.79], [3.84, 10.48, 5.27], [10.13, 2.03, 5.99], [10.26, 4.95, 7.18], [2.65, 4.25, 5.44], [6.12, 8.95, 1.3]], "W": [[10.97, 8.95, 7.59], [1.07, 1.97, 1.78], [10.93, 4.74, 2.38], [4.83, 6.92, 3.06], [9.58, 10.55, 5.88], [1.09, 1.65, 9.78], [8.78, 4.86, 9.34], [5.32, 9.51, 3.53], [8.9, 8.11, 5.74], [1.23, 2.93, 7.17], [4.91, 6.92, 0.11], [7.8, 1.4, 4.97], [0.89, 9.3, 2.05], [3.4, 1.91, 5.33], [8.56, 9.84, 8.4], [7.84, 2.64, 0.55], [6.8, 0.19, 10.89], [4.15, 10.03, 7.61]]}}, "density": {"method": "The volume that VASP's r²SCAN gave after the learned potential's quench.", "known_error": "Against 31 measured amorphous metals it was 3% high on average, and its root-mean-square error in a change was 9%.", "g_per_cm3": 11.7}, "resistivity": {"method": "Calculated by the Kubo–Greenwood formula, in r²SCAN without spin, by our plane-wave PAW DFT code, at 500 eV on a shifted 3×3×3 mesh. The formula's delta function is broadened to a half-width of 0.1 eV at 1/e of its height. The conductivity is averaged over the axes. The structure is VASP's relaxed one, with no thermal motion, so the temperature enters only by the Fermi function. Spin–orbit coupling, localisation beyond the cell, and a real sample's impurities, voids and surfaces are left out.", "known_error": "It narrowly missed our bar on 93 measured amorphous metals with under 40% of Mn, Fe and Co. It was about 10% low on average, and the root-mean-square error of the logarithm was 26% (32% among films), against 53% for one constant. By a split made afterwards, the 71 that are based on transition metals give 21% against 28%, with 83% of clearly different pairs in the right order, where our bar is 85%. All ten that measure over 300 µΩ cm came out at 0.4 to 0.7 of that. Only one of the 93 held nitrogen, and none was a boride or phosphide of an early transition metal.", "at_300_k_microohm_cm": 123.0, "at_other_broadenings_microohm_cm": {"0.05 eV": 124.0, "0.2 eV": 121.0, "0.4 eV": 116.0}, "notes_on_the_results": {"cautions": ["Among the checked alloys that were calculated at 100 to 200 µΩ cm, one constant did as well as this method (22%), so a small difference from another such alloy may not be real."]}}, "density_of_states": {"method": "Our sums over the same levels, in r²SCAN without spin, by our plane-wave PAW DFT code, each broadened by exp(−x²/s²) with s = 0.15 eV, and counting both spins.", "known_error": "It wasn't checked against measurements. A measured Sommerfeld coefficient is larger than the bare one, by the electrons' coupling to vibrations and spins.", "at_the_fermi_level_per_ev_and_atom": 0.88}, "run_times": ["r²SCAN ground state and Kubo–Greenwood sums in our DFT code (100 atoms): 282 s on 16 vCPUs (AMD EPYC)."]}